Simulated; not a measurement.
{"material": "ZrO2 with Gd on 6.25% of the cation sites and compensating vacancies on 1.56% of the O sites, as a (111) film at +2% biaxial strain", "series": ["Fluorite oxides with 2 Gd on cation sites and 1 anion vacancy, in a cell of 32 formula units, as a (111) film at +2% strain: the host changes", "ZrO2 with 2 X on cation sites and 1 anion vacancy, in a cell of 32 formula units, as a (111) film at +2% strain: the element X changes", "ZrO2 with 2 Gd on cation sites and 1 anion vacancy, in a cell of 32 formula units, as a (111) film: the strain changes", "ZrO2 with 2n Gd on cation sites and n anion vacancies, in a cell of 32 formula units, as a (111) film at +2% strain: the number n changes"], "method": "Plane-wave PAW DFT in our DFT code, with static nuclei, in a neutral periodic cell of 32 formula units, Zr30Gd2O63. Structures were searched with the learned potential PET-MAD, which also proposed the steps, and relaxed on r²SCAN+rVV10's forces at the k-point (¼, ¼, ¼). Values in r²SCAN, PBEsol and LDA are each relaxed again in that functional, on its own lattice, and HSE06's are single points on the r²SCAN+rVV10 structures. Energies, gaps and charges are taken on four k-points that include Γ, after a search for lower electronic states, which also tries spin in the main method, and in the others if the gap is narrow. A gap is between the last filled and the first empty level there, a defect's included. The smooth cutoff is centred at 570 eV, or 510 eV in HSE06. The film is a bulk cell with no surfaces, whose plane is held at this strain from the same composition's stress-free polar phase (positive is tensile). It can stretch and shear out of that plane. The polar phase's long axis is a, its polar and spacer layers alternate along b, and its polar axis is c. Space groups are those of the pure oxides. The starting state was tested for a plateau by relaxing its atoms further, towards 0.001 eV/Å, and then its cell if they moved, and any fall of over 0.5 meV per formula unit was kept. The reversed states and any minimum on a route weren't tested so. The cations are in one fixed quasi-random arrangement. The 4f shell of Gd is held in the core. Coordinations are Hoppe's effective ones, with their weighted bond lengths. The dopants' and vacancies' sites aren't searched again in the reversed state, so it can differ in energy. Uniform reversal is a climbing elastic band on which the rows of anions along c are held in step, as is the ions' net shift along a and b. The atoms are otherwise free. A barrier is its top over the starting state. That top wasn't tested for a second unstable direction, so a lower way may lie beside it. The polarisation is half the charge that a reversal moves along c, by Berry phases. Those phases, and the images' and the reversed state's energies, are at (¼, ¼, ¼). The steepest slope is the field along c at which the band's own path would run downhill throughout. Nothing is relaxed in a field, so it only estimates the intrinsic coercive field. Real films switch by nuclei and moving walls, at lower fields. The free path holds no atoms, and its barrier depends on the cell's size. It was searched with PET-MAD, on which its way between the saddles rests. The other methods have only the saddle that is highest in the main one.", "known_errors": ["The checks against measurements give mean differences, for r²SCAN+rVV10 unless another method is named. Our marks were set beforehand. A value's is in brackets, and changes between compositions or stresses have to be within 50% of their size, with 80% going the right way.", "The polarisation by the tetragonal route, against spontaneous ones inferred from Y-doped HfO2 films: 12% off on 3 values (mark 20%). This met our marks.", "That polarisation, against √3 times the remanent one of (111) HfO2 films with Ce, Y or Zr: 2.1 times as large on 5 values (mark 20%); the changes are 46% off; 2 of 2 go the right way. This missed our marks. A remanent value counts only the part of a film that is polar and switches.", "The steepest slope of a uniform reversal's energy against its polarisation, on the route where it's least, against the coercive fields along c of (111) HfO2 films with Ce, Y or Zr: 7.7 times as large on 5 values (mark 50%). This missed our marks. Films switch by nuclei and moving walls.", "Barriers have no measured values. Other dopants weren't checked, nor the effects of vacancies or strain.", "VASP's r²SCAN+rVV10 differs by 4% on 22 barriers (of 74 meV per formula unit on average).", "In undoped crystals, on 24 barriers (of 106 meV per formula unit on average), the differences from the RPA are 5% for r²SCAN+rVV10, 7% for r²SCAN, 5% for PBEsol, 9% for LDA and 12% for HSE06.", "The free path is searched twice, the second time harder, and the lower sound one is kept. ", "Our DFT code warns that the Berry phases' mesh is coarse, but 2×2×4 k-points changed 15 polarisations by 0.3% at most.", "Another quasi-random arrangement of the dopants changed 48 uniform barriers by 11% on average, and 37 meV per formula unit at most."], "doubts": ["Some of these results are doubtful; see the notes after them."], "starting_state": {"r²SCAN+rVV10": {"a_b_c_A": [5.318, 5.129, 5.162], "angles_deg": [91.4, 91.4, 91.4], "volume_per_cation_site_A3": 35.17, "by_element": {"Gd": {"coordination": 6.9, "bond_A": 2.337, "bader_charge_e": 2.22}, "Zr": {"coordination": 6.5, "bond_A": 2.151, "bader_charge_e": 2.69}, "O": {"coordination": 3.3, "bond_A": 2.158, "bader_charge_e": -1.35}}, "mean_anion_shifts_from_fluorite_A": {"tetragonal_along_a": 0.337, "polar_along_c": 0.233, "antipolar_along_c": 0.224}, "mean_stress_in_the_plane_GPa": 6.2}, "gap_eV": {"r²SCAN+rVV10": 3.99, "HSE06": 5.08}}, "uniform_reversal": {"by the tetragonal structure": {"motion": "The threefold oxygens go back through their fluorite sites, and the same layers end polar.", "barrier_meV_per_formula_unit": {"r²SCAN+rVV10": 15.7, "r²SCAN": 15.6, "PBEsol": 16.9, "LDA": 15.6, "HSE06": 14.2}, "polarisation_uC_per_cm2": {"r²SCAN+rVV10": 41.3, "r²SCAN": 39.5, "PBEsol": 42.8, "LDA": 43.2}, "steepest_slope_as_a_field_there_and_back_MV_per_cm": {"r²SCAN+rVV10": [7.7, 6.5], "r²SCAN": [8.6, 7.3], "PBEsol": [7.9, 7.1], "LDA": [9.1, 7.1]}, "reversed_state's_energy_meV_per_formula_unit": {"r²SCAN+rVV10": 8.3, "r²SCAN": 7.6, "PBEsol": 7.7, "LDA": 8.5}, "r²SCAN+rVV10": {"tetragonal_minimum": "a distorted one, in which only 57% of the Hf and Zr that could have eight bonds keep them", "note": "A structure on the way lies below both polar states, so they're only metastable against it.", "polarisation_normal_to_the_film_uC_per_cm2": 23.4, "anions'_mean_travel_against_the_cations_A": 0.463, "effective_charge_of_an_anion_over_that_travel_e": -1.99, "images": {"charge_switched_uC_per_cm2": [0.0, 5.9, 12.0, 18.1, 27.7, 36.8, 43.2, 46.8, 53.6, 61.5, 68.1, 76.2, 82.6], "energy_meV_per_formula_unit": [0.0, 3.3, 8.4, 10.5, 4.9, -7.3, -12.9, -8.0, 2.7, 12.5, 15.5, 11.6, 8.3], "largest_force_left_eV_per_A": 0.07}}, "top": {"r²SCAN+rVV10": {"a_b_c_A": [5.312, 5.14, 5.134], "angles_deg": [91.6, 91.8, 91.3], "volume_per_cation_site_A3": 35.0, "by_element": {"Gd": {"coordination": 7.1, "bond_A": 2.333, "bader_charge_e": 2.22}, "Zr": {"coordination": 6.2, "bond_A": 2.137, "bader_charge_e": 2.69}, "O": {"coordination": 3.2, "bond_A": 2.145, "bader_charge_e": -1.35}}, "mean_anion_shifts_from_fluorite_A": {"tetragonal_along_a": 0.319, "polar_along_c": -0.143, "antipolar_along_c": -0.13}, "mean_stress_in_the_plane_GPa": 4.0}, "gap_eV": {"r²SCAN+rVV10": 4.13, "HSE06": 5.23}}}, "with the layers changing roles": {"motion": "The spacer layers turn polar as the polar ones turn into spacers. Halfway is the Pbcn structure, or the tetragonal one where the antipolar shift vanishes.", "barrier_meV_per_formula_unit": {"r²SCAN+rVV10": 8.9, "r²SCAN": 9.7, "HSE06": 10.4}, "polarisation_uC_per_cm2": {"r²SCAN+rVV10": 41.3, "r²SCAN": 39.6, "PBEsol": 42.2, "LDA": 42.1}, "steepest_slope_as_a_field_there_and_back_MV_per_cm": {"r²SCAN+rVV10": [3.0, 4.1], "r²SCAN": [2.9, 4.0], "PBEsol": [3.1, 4.1], "LDA": [4.7, 4.0]}, "reversed_state's_energy_meV_per_formula_unit": {"r²SCAN+rVV10": -4.2, "r²SCAN": -5.6, "PBEsol": -4.1, "LDA": -1.9}, "antipolar_shift_near_halfway_A": {"r²SCAN+rVV10": 0.03, "r²SCAN": 0.03, "PBEsol": 0.03, "LDA": 0.01}, "r²SCAN+rVV10": {"polarisation_normal_to_the_film_uC_per_cm2": 23.4, "anions'_mean_travel_against_the_cations_A": 0.464, "effective_charge_of_an_anion_over_that_travel_e": -1.99, "images": {"charge_switched_uC_per_cm2": [0.0, 7.0, 14.6, 21.1, 31.1, 38.7, 43.7, 47.9, 52.0, 57.7, 64.9, 74.5, 82.7], "energy_meV_per_formula_unit": [0.0, 3.0, 7.5, 8.7, 5.5, 1.2, -1.0, -1.4, 0.6, 4.3, 6.4, 1.1, -4.2], "largest_force_left_eV_per_A": 0.07}}, "top": {"r²SCAN+rVV10": {"a_b_c_A": [5.279, 5.14, 5.15], "angles_deg": [91.4, 92.0, 91.7], "volume_per_cation_site_A3": 34.88, "by_element": {"Gd": {"coordination": 7.3, "bond_A": 2.349, "bader_charge_e": 2.22}, "Zr": {"coordination": 6.3, "bond_A": 2.144, "bader_charge_e": 2.69}, "O": {"coordination": 3.2, "bond_A": 2.153, "bader_charge_e": -1.35}}, "mean_anion_shifts_from_fluorite_A": {"tetragonal_along_a": 0.294, "polar_along_c": 0.109, "antipolar_along_c": 0.099}, "mean_stress_in_the_plane_GPa": 4.7}, "gap_eV": {"r²SCAN+rVV10": 4.28, "HSE06": 5.38}}}, "across the cation planes": {"motion": "The threefold oxygens go on through a plane of cations, by the Pbcm structure. That moves charge the opposite way to the other two routes.", "barrier_meV_per_formula_unit": {"r²SCAN+rVV10": 156.5, "r²SCAN": 165.2, "PBEsol": 156.1, "LDA": 161.8, "HSE06": 183.6}, "polarisation_uC_per_cm2": {"r²SCAN+rVV10": 72.0, "r²SCAN": 73.3, "PBEsol": 71.4, "LDA": 72.9}, "steepest_slope_as_a_field_there_and_back_MV_per_cm": {"r²SCAN+rVV10": [15.4, 15.2], "r²SCAN": [15.9, 15.6], "PBEsol": [15.9, 15.7], "LDA": [17.2, 17.1]}, "reversed_state's_energy_meV_per_formula_unit": {"r²SCAN+rVV10": 0.6, "r²SCAN": -0.1, "PBEsol": -0.9, "LDA": -0.4}, "r²SCAN+rVV10": {"polarisation_normal_to_the_film_uC_per_cm2": 40.8, "anions'_mean_travel_against_the_cations_A": 0.8, "effective_charge_of_an_anion_over_that_travel_e": -2.0, "images": {"charge_switched_uC_per_cm2": [0.0, 9.0, 20.8, 35.8, 52.8, 71.2, 90.2, 107.6, 122.9, 135.0, 143.9], "energy_meV_per_formula_unit": [0.0, 7.0, 36.0, 85.6, 135.1, 156.0, 136.3, 89.7, 39.1, 8.2, 0.6], "largest_force_left_eV_per_A": 0.06}}, "top": {"r²SCAN+rVV10": {"a_b_c_A": [5.361, 5.063, 5.117], "angles_deg": [92.7, 91.4, 91.6], "volume_per_cation_site_A3": 34.66, "by_element": {"Gd": {"coordination": 6.8, "bond_A": 2.345, "bader_charge_e": 2.2}, "Zr": {"coordination": 5.9, "bond_A": 2.13, "bader_charge_e": 2.67}, "O": {"coordination": 3.0, "bond_A": 2.125, "bader_charge_e": -1.34}}, "mean_anion_shifts_from_fluorite_A": {"tetragonal_along_a": 0.35, "polar_along_c": 0.622, "antipolar_along_c": 0.622}, "mean_stress_in_the_plane_GPa": 6.5}, "gap_eV": {"r²SCAN+rVV10": 3.72, "HSE06": 4.77}}}}, "easiest_uniform_route": {"r²SCAN+rVV10": "with the layers changing roles", "r²SCAN": "with the layers changing roles", "LDA": "with the layers changing roles", "HSE06": "with the layers changing roles"}, "lowest_free_path_found": {"search": "PET-MAD relaxed 14 paths, towards 3 reversed states. The one that was kept, by its r²SCAN+rVV10 top, began as the route with the layers changing roles, taken as a moving front. It has 3 high summits in PET-MAD, of which r²SCAN+rVV10 refined 2.", "barrier_meV_per_formula_unit": {"r²SCAN+rVV10": 3.1, "r²SCAN": 1.7, "PBEsol": 3.2, "LDA": 2.7, "HSE06": 0.5}, "r²SCAN+rVV10": {"barrier_eV_per_cell": 0.1, "barrier_over_the_lowest_uniform_one": 0.35, "rows_of_oxygen_at_the_top": {"under a fifth of the way": 0, "on their way": 8, "over four fifths of the way": 8}}, "top": {"r²SCAN+rVV10": {"a_b_c_A": [5.288, 5.155, 5.134], "angles_deg": [91.4, 92.1, 91.4], "volume_per_cation_site_A3": 34.94, "by_element": {"Gd": {"coordination": 7.3, "bond_A": 2.35, "bader_charge_e": 2.23}, "Zr": {"coordination": 6.2, "bond_A": 2.138, "bader_charge_e": 2.69}, "O": {"coordination": 3.2, "bond_A": 2.148, "bader_charge_e": -1.35}}, "mean_anion_shifts_from_fluorite_A": {"tetragonal_along_a": 0.313, "polar_along_c": -0.146, "antipolar_along_c": 0.141}, "mean_stress_in_the_plane_GPa": 3.6}, "gap_eV": {"r²SCAN+rVV10": 4.22, "HSE06": 5.33}}}, "changes": {"from": "ZrO2 with Gd on 6.25% of the cation sites and compensating vacancies on 1.56% of the O sites, as a (111) film at 0% biaxial strain", "the barrier to uniform reversal by the tetragonal structure, in meV per formula unit": {"r²SCAN+rVV10": -12.8, "r²SCAN": -12.1, "PBEsol": -11.4, "HSE06": -13.4, "methods_agree_on_the_sign": "yes"}, "the barrier to uniform reversal with the layers changing roles, in meV per formula unit": {"r²SCAN+rVV10": -11.8, "HSE06": -9.8, "methods_agree_on_the_sign": "yes"}, "the barrier to uniform reversal across the cation planes, in meV per formula unit": {"r²SCAN+rVV10": 9.4, "r²SCAN": 6.9, "PBEsol": 6.4, "LDA": 12.2, "HSE06": 4.6, "methods_agree_on_the_sign": "yes"}, "the barrier on the lowest free path found, in meV per formula unit": {"r²SCAN+rVV10": -13.3, "r²SCAN": -14.7, "PBEsol": -13.6, "LDA": -11.7, "HSE06": -15.0, "methods_agree_on_the_sign": "yes"}, "the polarisation that reverses by the tetragonal structure, in μC/cm²": {"r²SCAN+rVV10": -6.3, "r²SCAN": -6.6, "PBEsol": -5.8, "LDA": -6.3, "methods_agree_on_the_sign": "yes"}, "the polarisation that reverses across the cation planes, in μC/cm²": {"r²SCAN+rVV10": 4.5, "r²SCAN": 4.8, "PBEsol": 4.2, "LDA": 4.7, "methods_agree_on_the_sign": "yes"}}, "r²SCAN+rVV10_structure_at_the_top_with_the_layers_changing_roles": {"cell_A": [[10.557, -0.103, -0.157], [-0.208, 10.276, -0.157], [-0.208, -0.103, 10.297]], "fractional_positions": {"Gd": "0.0000 0.0080 0.0188; 0.2435 0.4967 0.2577", "Zr": "0.0082 0.0047 0.5134; 0.0106 0.2471 0.2738; 0.9949 0.2511 0.7712; 0.0103 0.5085 0.0042; 0.0032 0.5056 0.5095; 0.9939 0.7416 0.2587; 0.9959 0.7513 0.7649; 0.2455 0.9933 0.2627; 0.2387 0.9973 0.7570; 0.2614 0.2384 0.0018; 0.2593 0.2375 0.5049; 0.2403 0.4972 0.7541; 0.2582 0.7388 0.9996; 0.2585 0.7435 0.5090; 0.5056 0.0025 0.0098; 0.5124 0.0122 0.5033; 0.4943 0.2515 0.2566; 0.4946 0.2526 0.7563; 0.5069 0.4991 0.0100; 0.5052 0.5118 0.5042; 0.4897 0.7513 0.2552; 0.4942 0.7501 0.7611; 0.7423 0.0027 0.2568; 0.7368 0.0004 0.7533; 0.7447 0.2368 0.9961; 0.7610 0.2456 0.5013; 0.7327 0.5153 0.2707; 0.7353 0.5034 0.7504; 0.7556 0.7400 0.9996; 0.7626 0.7523 0.5068", "O": "0.1586 0.1407 0.1453; 0.1117 0.1207 0.3873; 0.1530 0.1284 0.6336; 0.1105 0.1351 0.8805; 0.0687 0.3875 0.1509; 0.1450 0.3699 0.4094; 0.0760 0.3905 0.6588; 0.1611 0.3856 0.9045; 0.1364 0.6419 0.1262; 0.1024 0.6305 0.3869; 0.1512 0.6254 0.6295; 0.1069 0.6263 0.8761; 0.0866 0.8916 0.1770; 0.1719 0.8896 0.4172; 0.0841 0.8863 0.6551; 0.1603 0.8782 0.8983; 0.4012 0.1141 0.1338; 0.3646 0.1252 0.3800; 0.4016 0.1159 0.6301; 0.3569 0.1102 0.8843; 0.3646 0.3606 0.1394; 0.4049 0.3690 0.3972; 0.3308 0.3543 0.6558; 0.4115 0.3573 0.8997; 0.3991 0.6187 0.1274; 0.3663 0.6306 0.3894; 0.3996 0.6137 0.6370; 0.3559 0.6103 0.8831; 0.3347 0.8562 0.1537; 0.4143 0.8731 0.3982; 0.3352 0.8543 0.6636; 0.4131 0.8531 0.9099; 0.6465 0.1255 0.1313; 0.6126 0.1372 0.3818; 0.6527 0.1397 0.6345; 0.6016 0.1286 0.8841; 0.6239 0.3774 0.1445; 0.6534 0.3919 0.4068; 0.5764 0.3964 0.6525; 0.6576 0.3804 0.8910; 0.6432 0.6345 0.1367; 0.6106 0.6348 0.3806; 0.6493 0.6398 0.6331; 0.6037 0.6265 0.8850; 0.5848 0.8905 0.1571; 0.6686 0.8948 0.4065; 0.5811 0.8934 0.6522; 0.6589 0.8819 0.8990; 0.8851 0.1615 0.1390; 0.8637 0.1165 0.3889; 0.9024 0.1271 0.6353; 0.8476 0.1147 0.8814; 0.8940 0.3736 0.3758; 0.8333 0.3715 0.6459; 0.9061 0.3525 0.9218; 0.8873 0.5990 0.1383; 0.8567 0.6235 0.3877; 0.8993 0.6254 0.6317; 0.8545 0.6057 0.8848; 0.8359 0.8643 0.1524; 0.9178 0.8589 0.4061; 0.8384 0.8710 0.6532; 0.9035 0.8447 0.9040"}}, "notes_on_the_results": {"doubts": ["On the free path HSE06 has only a point at the r²SCAN+rVV10 top, and is much lower there. Its own top may lie elsewhere on that path and be higher."]}, "run_times": ["tighter r²SCAN+rVV10 relaxations of the phases in our DFT code, 6 runs (95 atoms): 81 to 330 s each on 8 vCPUs (Intel Xeon).", "one route's r²SCAN+rVV10 relaxations and elastic bands in our DFT code, with starts and steps from PET-MAD, 4 runs (95 atoms): 516 to 1,580 s each on 8 vCPUs (AMD EPYC).", "a search for paths with PET-MAD, and its r²SCAN+rVV10 saddles in our DFT code, 2 runs (95 atoms): 1,100 to 1,224 s each on 16 vCPUs (AMD EPYC, Intel Xeon).", "r²SCAN+rVV10 single points in our DFT code, with a search for lower electronic states and Bader charges (95 atoms): 1,298 s on 8 vCPUs (AMD EPYC).", "the phases, bands and saddle relaxed again in r²SCAN, in our DFT code, with steps from PET-MAD (95 atoms): 1,828 s on 8 vCPUs (Intel Xeon).", "tighter r²SCAN relaxations of the phases in our DFT code (95 atoms): 234 s on 8 vCPUs (AMD EPYC).", "r²SCAN single points in our DFT code, with a search for lower electronic states (95 atoms): 979 s on 8 vCPUs (Intel Xeon).", "the phases, bands and saddle relaxed again in PBEsol, in our DFT code, with steps from PET-MAD (95 atoms): 1,111 s on 8 vCPUs (AMD EPYC).", "tighter PBEsol relaxations of the phases in our DFT code (95 atoms): 241 s on 8 vCPUs (Intel Xeon).", "PBEsol single points in our DFT code, with a search for lower electronic states (95 atoms): 337 s on 8 vCPUs (AMD EPYC).", "the phases, bands and saddle relaxed again in LDA, in our DFT code, with steps from PET-MAD (95 atoms): 1,620 s on 8 vCPUs (Intel Xeon).", "tighter LDA relaxations of the phases in our DFT code (95 atoms): 158 s on 8 vCPUs (AMD EPYC).", "LDA single points in our DFT code, with a search for lower electronic states (95 atoms): 322 s on 8 vCPUs (AMD EPYC).", "HSE06 single points in our DFT code, with a search for lower electronic states (95 atoms): 2,508 s on 16 vCPUs (Intel Xeon).", "r²SCAN+rVV10 single points in our DFT code, with a search for lower electronic states and Berry phases (95 atoms): 1,930 s on 8 vCPUs (AMD EPYC).", "r²SCAN single points in our DFT code, with a search for lower electronic states and Berry phases (95 atoms): 2,543 s on 8 vCPUs (Intel Xeon).", "PBEsol single points in our DFT code, with a search for lower electronic states and Berry phases (95 atoms): 1,393 s on 8 vCPUs (Intel Xeon).", "LDA single points in our DFT code, with a search for lower electronic states and Berry phases (95 atoms): 1,109 s on 8 vCPUs (Intel Xeon)."]}